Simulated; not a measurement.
{"formula": "Ni6ZnAl5", "space_group": "Cmmm", "property": "optical response and colour of a metal", "method": {"name": "r²SCAN", "program": "dft", "known_error": "In our tests on 21 metals, its reflectance near 633 nm missed the measured one by 4 percentage points in the median, but by 19 to 28 in copper, TiN and AuAl₂, and in an earlier test by 38 in VN."}, "notes": ["The spectrum is that of independent particles, without local fields or spin–orbit coupling. The free electrons' damping isn't calculated, but taken as 0.1 eV. The transitions between bands are smeared by 0.1 eV, and their lifetimes, which would smooth peaks and dips, are left out.", "A reflectance is a flat surface's at normal incidence, and the colour is that of its mirror reflection in daylight. They and ε are means over polarisations. The film is free-standing and has that mean ε, and the sunlight is AM1.5G. The sphere is far smaller than the wavelength, and a value for a range is a mean over photon energy. The dip is the lowest clear local minimum from 390 to 750 nm, and its place is only rough.", "The lowest plasmon is taken as the first energy at which ε₁ rises through zero with an ε₂ under 2, or under 5 if that zero is sharp. The strongest peak of energy loss can lie far higher. Over 8 eV ε₁ often grazes zero, so the plasmon can be many eV wide, and another zero could have counted. Its energy hasn't been tested against measurement."], "values": {"unscreened_plasma_energy_of_free_electrons_eV": 6.81, "least_unscreened_plasma_energy_over_polarisations_eV": 6.62, "polarisation_of_plasmon_and_onset": "none, as they are those of the mean ε", "lowest_plasmon_eV": 18.06, "interband_onset_eV": null, "reflectance_percent": {"450 nm": 40, "550 nm": 36, "633 nm": 42, "650 nm": 45}, "permittivity_at_633_nm": {"ε1": -1.5, "ε2": 7.4}, "dip_in_reflectance": {"wavelength_nm": 490, "reflectance_percent": 35}, "interband_ε2": {"0.5 eV": 11, "0.75 eV": 3.6, "1 eV": 3.0, "1.25 eV": 4.9, "1.5 eV": 5.4, "2 eV": 6.9, "3 eV": 12, "5 eV": 8.3}, "plasmonic_quality_−ε1/ε2_at_633_nm": 0.21, "colour_CIELAB": {"L*": 67, "a*": 6, "b*": -2, "C*": 7}, "sunlight_absorbed_by_an_opaque_piece_percent": 37, "daylight_through_a_10_nm_film_percent": 47, "width_of_hyperbolic_range_eV": 0.0, "absorption_of_a_small_sphere_in_water_um2_per_um3": {"400 to 700 nm": 22, "700 to 1350 nm": 8.3}, "mean_interband_ε2_from_800_to_2500_nm": 4.7}, "structure": {"cell": {"a": 4.045, "b": 12.14, "c": 5.723}, "sites": [["Ni", "4k", 0, 0, 0.255], ["Ni", "8n", 0, 0.3317, 0.2509], ["Zn", "2b", 0.5, 0, 0], ["Al", "2c", 0.5, 0, 0.5], ["Al", "4i", 0, 0.1652, 0], ["Al", "4j", 0, 0.1669, 0.5]], "relaxed_in": "r²SCAN", "starting_structure": "a calculated one from the Alexandria database"}, "ground_state": {"method": "r²SCAN", "program": "dft", "energy_above_hull_meV_per_atom": 1, "magnetic_order": "none"}, "notes_on_the_results": {"notes": ["The free electrons' plasma energy is 6.81 eV (7.0 along a, 6.8 along b and 6.6 along c). The mean ε₁ first rises through zero at 2.10 eV, but with an ε₂ of 7.9 that is too damped to count as a plasmon. The lowest zero that is sharp, or has little loss, is the plasmon at 18.06 eV.", "Up to 8 eV, the mean ε₂ of the transitions between bands has local peaks of 12 at 3.0 eV, 18 at 4.5 eV and 9.7 at 6.1 eV. It is already over 1 at 0.3 eV, the lowest energy that is looked at, so no onset is given. A clear window, in which it stays under 1 just above the plasmon, is looked for only where the plasmon lies under 5 eV.", "Between 0.5 and 5 eV, a small sphere of it in water absorbs with its most prominent peak at 3.42 eV, where its cross-section for each volume is 40 μm² per μm³ and ε is 0.13 + 7.3i. By 5 eV that cross-section has risen further, to 59. The sphere's plasmon needs ε₁ near −3.5 and a small ε₂."]}, "run_times": {"this_property": ["r²SCAN single point with independent-particle optics (12 atoms, 432 k-points, 216-point k-mesh for the optics, 146 bands, k·p interpolation between the k-points): 2.2 min on 4 vCPUs (AMD EPYC)."]}}